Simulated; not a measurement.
{"formula": "AgGaTeSe", "space_group": "Cc", "property": "point defect", "of": {"defect": "Te on Se's site"}, "method": {"name": "r²SCAN+rVV10 supercell at one k-point, searched from several starting structures in PBEsol, corrected for its size, and set against HSE06's band edges", "program": "VASP 6.6.1, with our DFT code for the band edges and the permittivity, and pydefect 0.10.1 for the correction", "known_error": "This sort of defect wasn't checked systematically, but donors' levels deeper than 0.1 eV were 0.4 eV from measured ones on average, and anion vacancies' 0.6 eV; formation energies were 0.5 eV off for Schottky and Frenkel pairs, nearly all in halides, and a like calculation of neutral oxygen vacancies was 0.8 eV off."}, "notes": ["Charges from +2 to −2 were calculated, in a supercell of 48 atoms whose images lie 11.2 Å apart. There, at one mean-value k-point, away from Γ, VASP relaxed 15 defect structures with PBEsol, and then, with r²SCAN+rVV10, the best at each charge that the defect held. A relaxation stops, often at its first step in the second functional, once it is predicted to gain under 4 meV more in the first or 8 meV in the second, and that gain is counted. One that runs out of steps may have up to 50 meV left. The size correction (after Kumagai and Oba) uses a static permittivity of 11.2 to 11.7 by axis.", "The remaining notes are on the crystal's structure and ground state.", "r²SCAN+rVV10 puts Cu's and Ag's filled d levels too high, so such a compound's gap is typically 0.6 to 1.1 eV too narrow, and can close."], "caution": "Some of these results are doubtful; see the notes after them.", "structure": {"cell": {"a": 8.706, "b": 8.704, "c": 7.113, "beta": 126.12}, "sites": [["Ag", "4a", 0, 0.135, 0], ["Ga", "4a", 0.0229, 0.3848, 0.4991], ["Te", "4a", 0.152, 0.1351, 0.7505], ["Se", "4a", 0.1268, 0.3899, 0.2485]], "relaxed_in": "r²SCAN+rVV10", "starting_structure": "a calculated one from the Open Quantum Materials Database"}, "values": {"host_band_gap_eV": 1.29, "stable_charges": [0], "transition_levels": [], "formation_energy_with_fermi_level_at_valence_band_top_eV": {"+2": 0.92, "+1": 0.37, "0": 0.03}, "formation_energy_with_fermi_level_in_mid_gap_eV": 0.03, "growth_for_these_energies": {"favours_the_defect": "most", "chemical_potentials_from_elements_at_0_K_eV": {"Te": 0.0, "Se": -0.43}, "in_equilibrium_with": ["the phases into which the crystal would decompose, in its place", "solid Ag₂Te from the Materials Project", "solid Ga₂Se₃ from the Materials Project", "solid AgGaTe₂ from the Materials Project"]}}, "ground_state": {"method": "r²SCAN+rVV10", "program": "our DFT code", "energy_above_hull_meV_per_atom": 12, "magnetic_order": "none"}, "notes_on_the_results": {"notes": ["Aligned by the mean electrostatic potential, HSE06's valence-band top lies 0.30 eV below r²SCAN+rVV10's, and its conduction-band bottom 0.24 eV above r²SCAN+rVV10's, whose gap is 0.75 eV with the supercell's settings. These values leave out spin–orbit coupling, which narrows the ground state's gap by 0.09 eV. Unless it is said below, a deep level stays put while those edges move, so its depth changes by that edge's shift.", "The defect is neutral at every Fermi level, with no level in the gap. No positive state was found to be stable in the gap (though the crossing (+1/0) lies only 0.34 eV inside the valence band).", "At a charge of 0, it has 2 Ga at 2.59 Å and 2 Ag at 2.74 Å, where Se had 2 Ga at 2.43 Å and 2 Ag at 2.64 Å.", "These energies put the crystal 12 meV per atom above its competing phases of other formulas, which is within the functional's error, so it is taken as level with them, which narrows the chemical potentials' range or fixes them.", "At a charge of +2 and +1, where it isn't stable, the last carriers may be the band's own, which only so small a cell holds near the defect. An electron that might trap itself beside it wasn't sought. Only the nearest neighbours are listed, so longer bonds may be left out."]}, "run_times": {"this_property": ["Our DFT code, r²SCAN single point, 2 runs (8 atoms): 15 s (48 k-points) and 31 s (180 k-points) on 4 vCPUs (AMD EPYC).", "Our DFT code, r²SCAN single point with band energies (8 atoms, 5×5×5 k-mesh, bands at 171 k-points): 18 s on 16 vCPUs (AMD EPYC).", "Our DFT code, r²SCAN single point with band energies, 2 runs (8 atoms): 15 s (80 k-points, bands at 4 k-points) and 20 s (5×5×5 k-mesh, bands at 5 k-points) on 4 vCPUs (AMD EPYC).", "Our DFT code, HSE06 single point with band energies (8 atoms, 75 k-points, bands at 1 k-point): 1.8 min on 16 vCPUs (AMD EPYC).", "Our DFT code, HSE06 single point (8 atoms, 75 k-points): 94 s on 16 vCPUs (AMD EPYC).", "Our DFT code, r²SCAN DFPT Γ-point phonons, permittivity and Born charges with their ground state (8 atoms, 5×5×5 k-mesh, 294-point k-mesh for the density and further k-points of its own for the field's response): 3.2 min on 16 vCPUs (AMD EPYC).", "pydefect, finite-size charge corrections, 14 runs: 1 to 3 s each on 4 vCPUs, summing to 33 s.", "Its runs, timed or not, include those on the perfect crystal, and any on an element, but not those behind its hull of competing phases."]}}